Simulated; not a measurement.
{"material": "Nb(110) on Nb₂C(01−11) (anti-CdI₂ structure)", "family": "metal films on conducting carbides and nitrides", "design": {"metal": "Nb(110)", "substrate": "Nb2C(01-11)"}, "interface": "Nb(110) on Nb₂C(01−11) (anti-CdI₂ structure)", "metal_structure": "bcc", "model": "A clean film on a clean face, at 0 K. It is strained to a common cell with at least six of its atoms to a layer, and never to a smaller one or a multiple of that, even where the two lattices match, so it usually meets the face at many different sites. The work of adhesion is the work to part them, or twice the metal's surface energy if that is less. The contact angle follows from it by the Young–Dupré equation.", "method": "r²SCAN+rVV10 with PAW at 450 eV, in the DFT code. The learned potential PET-MAD searched for the face's reconstruction and the film's placing, and DFT relaxed the lowest that it found, with the ceramic's lower half held and the film's outer layers rigid. There is no dipole correction. Each material's crystal and surface energy, and an insulator's band edges, were calculated once beforehand, and aren't among this design's timed runs.", "check_against_measurements": {"summary": "The work of adhesion was compared with published wetting, mostly read at second hand (Samsonov 1980, Xiao 1996, Nicholas 1998, Frage 2002, and others). Nearly all is of liquid drops, whose works were divided by 0.78, the median ratio of the liquids' measured tensions to the calculated surface energies. Only six pairs on these crystals were scored, too few for a verdict. Changes between Ag, Cu, Co and Ni on TiN were 0.89 J/m² off, against 1.68 for predicting none. The one change of substrate was 2.7 J/m² off, against a single doubtful angle for Co on ZrN, so the least change is supported only for a change of metal. On TiN and TiC, Ag, Cu, Co and Sn came out 0.5 to 1.2 J/m² too high. Pairs that reacted in the laboratory or were disputed were left out, though some are allowed here, such as Co on TiC. The angle was not scored, and the height is unchecked. Those six are all on the rock salt structure. Two that were found later, Cu on Mo₂C and Ag on Ti₂SnC, were missed by 0.1 and 0.2 J/m². The second was calculated to wet fully, so its value is just twice silver's surface energy. The other structures are unchecked, as are films of Sb, Bi and compounds.", "properties": {"work of adhesion": {"bar": "missed, with an error in a change of 1.30 J/m² where at most 0.45 was allowed, on 4 independent changes where 8 were needed", "least_change_taken_as_resolved": "1.5 J/m²"}}}, "work_of_adhesion_J_per_m2": 4.16, "work_to_part_J_per_m2": 4.16, "work_to_part_before_sides_relax_J_per_m2": 4.63, "work_to_part_by_PET_MAD_J_per_m2": 3.7, "given_back_as_sides_relax_J_per_m2": {"film": 0.36, "ceramic": 0.12}, "contact_angle_degrees": 47, "metal_surface_energy_J_per_m2": 2.48, "ceramic_surface_energy_mean_of_both_faces_J_per_m2": 2.74, "first_layer_above_highest_ceramic_atom_angstrom": 2.23, "first_layer_to_nearest_ceramic_atom": {"Nb–Nb": {"least_angstrom": 2.6, "mean_angstrom": 2.83, "film_atoms": 12, "film_atoms_near_the_least": 9, "near_means_within_angstrom": 0.35}, "Nb–C": {"least_angstrom": 2.29, "mean_angstrom": 2.96, "film_atoms": 12, "film_atoms_near_the_least": 4, "near_means_within_angstrom": 0.35}}, "in_the_top_angstrom_of_a_cell_of_the_bare_face": "1 C and 2 Nb", "area_angstrom2": 88.5, "film_principal_strains": [-0.0082, -0.0316], "angle_as_laid_between_film_shortest_in_plane_bond_and_face_shortest_repeat_degrees": 19.9, "k_mesh": [3, 3, 1], "crystals": ["Nb₂C is indexed in P-3m1, with a = 3.127 Å, c = 4.972 Å, as DFT relaxed it. It started from the Materials Project's entry mp-2318, which PET-MAD relaxed first."], "structure_relaxed_by_PET_MAD": {"cell_angstrom": [[-7.817, -5.661, 0.0], [7.817, -5.661, 0.0], [0.0, 0.0, 27.888]], "elements": ["Nb", "Nb", "Nb", "Nb", "Nb", "C", "C", "C", "C", "C", "Nb", "Nb", "Nb", "Nb", "Nb", "Nb", "Nb", "Nb", "Nb", "Nb", "C", "C", "C", "C", "C", "Nb", "Nb", "Nb", "Nb", "Nb", "Nb", "Nb", "Nb", "Nb", "Nb", "C", "C", "C", "C", "C", "Nb", "Nb", "Nb", "Nb", "Nb", "Nb", "Nb", "Nb", "Nb", "Nb", "C", "C", "C", "C", "C", "Nb", "Nb", "Nb", "Nb", "Nb", "Nb", "Nb", "Nb", "Nb", "Nb", "Nb", "Nb", "Nb", "Nb", "Nb", "Nb", "Nb", "Nb", "Nb", "Nb", "Nb", "Nb", "Nb", "Nb", "Nb", "Nb", "Nb", "Nb", "Nb", "Nb", "Nb", "Nb", "Nb", "Nb", "Nb", "Nb", "Nb", "Nb", "Nb", "Nb", "Nb", "Nb", "Nb", "Nb", "Nb", "Nb", "Nb", "Nb", "Nb", "Nb", "Nb", "Nb", "Nb"], "positions_angstrom": [[-3.127, -4.595, 5.521], [-0.0, -4.595, 5.521], [3.126, -4.595, 5.521], [-6.254, -4.595, 5.521], [6.253, -4.595, 5.521], [3.127, -8.785, 5.5], [-1.564, -3.123, 5.5], [1.563, -3.123, 5.5], [-0.0, -8.785, 5.5], [-3.127, -8.785, 5.5], [4.691, -7.304, 5.826], [0.0, -1.643, 5.826], [-4.69, -7.304, 5.826], [1.564, -7.304, 5.826], [-1.563, -7.304, 5.826], [3.127, -8.972, 7.8], [-1.563, -3.311, 7.8], [1.564, -3.311, 7.8], [0.0, -8.972, 7.8], [-3.126, -8.972, 7.8], [4.69, -7.437, 7.972], [0.0, -1.775, 7.972], [-4.69, -7.437, 7.972], [1.564, -7.437, 7.972], [-1.563, -7.437, 7.972], [3.127, -5.909, 8.168], [6.254, -5.909, 8.168], [-6.254, -5.909, 8.168], [0.0, -5.909, 8.168], [-3.127, -5.909, 8.168], [4.679, -7.682, 10.162], [-0.006, -2.033, 10.15], [-4.674, -7.66, 10.146], [1.573, -7.669, 10.144], [-1.563, -7.659, 10.172], [3.131, -6.142, 10.366], [6.244, -6.167, 10.367], [-6.263, -6.168, 10.356], [0.003, -6.149, 10.384], [-3.12, -6.147, 10.411], [-4.698, -4.657, 10.516], [-1.562, -4.653, 10.576], [1.563, -4.635, 10.523], [-0.012, -10.326, 10.506], [4.695, -4.626, 10.512], [3.179, -6.297, 12.572], [6.209, -6.344, 12.544], [-6.302, -6.379, 12.523], [0.098, -6.369, 12.566], [-3.158, -6.268, 12.663], [-4.777, -4.834, 12.739], [-1.574, -4.819, 12.928], [1.624, -4.796, 12.749], [-0.06, -10.54, 12.726], [4.725, -4.755, 12.734], [-3.233, -3.275, 12.84], [0.017, -3.381, 12.901], [3.161, -3.272, 12.765], [1.5, -9.018, 12.756], [-1.548, -8.949, 12.815], [2.62, -10.578, 15.009], [-2.704, -15.433, 15.314], [-0.345, -14.018, 15.405], [2.262, -13.422, 15.186], [4.864, -12.899, 15.293], [-0.587, -17.178, 15.173], [1.962, -16.273, 15.014], [4.765, -15.651, 15.04], [7.615, -14.249, 15.27], [2.357, -19.063, 15.147], [-2.955, -12.591, 15.199], [-0.127, -11.207, 14.966], [1.05, -9.664, 17.581], [-4.202, -14.39, 17.641], [-1.607, -13.413, 17.7], [1.053, -12.456, 17.612], [3.617, -11.582, 17.636], [-1.6, -16.304, 17.674], [0.995, -15.338, 17.646], [3.57, -14.453, 17.624], [6.202, -13.52, 17.664], [0.989, -18.163, 17.63], [3.568, -17.234, 17.573], [6.227, -16.292, 17.562], [2.311, -10.631, 20.058], [-2.901, -15.349, 20.058], [-0.295, -14.405, 20.058], [2.311, -13.462, 20.058], [4.917, -12.518, 20.058], [-0.295, -17.236, 20.058], [2.311, -16.292, 20.058], [4.917, -15.349, 20.058], [7.522, -14.405, 20.058], [2.311, -19.123, 20.058], [-2.901, -12.518, 20.058], [-0.295, -11.575, 20.058], [1.008, -9.688, 22.388], [-4.204, -14.405, 22.388], [-1.598, -13.462, 22.388], [1.008, -12.518, 22.388], [3.614, -11.575, 22.388], [-1.598, -16.292, 22.388], [1.008, -15.349, 22.388], [3.614, -14.405, 22.388], [6.22, -13.462, 22.388], [1.008, -18.18, 22.388], [3.614, -17.236, 22.388], [6.22, -16.292, 22.388]]}, "structure_relaxed_by_DFT": {"cell_angstrom": [[-7.817, -5.661, 0.0], [7.817, -5.661, 0.0], [0.0, 0.0, 27.888]], "elements": ["Nb", "Nb", "Nb", "Nb", "Nb", "C", "C", "C", "C", "C", "Nb", "Nb", "Nb", "Nb", "Nb", "Nb", "Nb", "Nb", "Nb", "Nb", "C", "C", "C", "C", "C", "Nb", "Nb", "Nb", "Nb", "Nb", "Nb", "Nb", "Nb", "Nb", "Nb", "C", "C", "C", "C", "C", "Nb", "Nb", "Nb", "Nb", "Nb", "Nb", "Nb", "Nb", "Nb", "Nb", "C", "C", "C", "C", "C", "Nb", "Nb", "Nb", "Nb", "Nb", "Nb", "Nb", "Nb", "Nb", "Nb", "Nb", "Nb", "Nb", "Nb", "Nb", "Nb", "Nb", "Nb", "Nb", "Nb", "Nb", "Nb", "Nb", "Nb", "Nb", "Nb", "Nb", "Nb", "Nb", "Nb", "Nb", "Nb", "Nb", "Nb", "Nb", "Nb", "Nb", "Nb", "Nb", "Nb", "Nb", "Nb", "Nb", "Nb", "Nb", "Nb", "Nb", "Nb", "Nb", "Nb", "Nb", "Nb", "Nb"], "positions_angstrom": [[-3.127, -4.595, 5.521], [-0.0, -4.595, 5.521], [3.126, -4.595, 5.521], [-6.254, -4.595, 5.521], [6.253, -4.595, 5.521], [3.127, -8.785, 5.5], [-1.564, -3.123, 5.5], [1.563, -3.123, 5.5], [-0.0, -8.785, 5.5], [-3.127, -8.785, 5.5], [4.691, -7.304, 5.826], [0.0, -1.643, 5.826], [-4.69, -7.304, 5.826], [1.564, -7.304, 5.826], [-1.563, -7.304, 5.826], [3.127, -8.972, 7.8], [-1.563, -3.311, 7.8], [1.564, -3.311, 7.8], [0.0, -8.972, 7.8], [-3.126, -8.972, 7.8], [4.69, -7.437, 7.972], [0.0, -1.775, 7.972], [-4.69, -7.437, 7.972], [1.564, -7.437, 7.972], [-1.563, -7.437, 7.972], [3.127, -5.909, 8.168], [6.254, -5.909, 8.168], [-6.254, -5.909, 8.168], [0.0, -5.909, 8.168], [-3.127, -5.909, 8.168], [4.682, -7.657, 10.149], [-0.007, -2.011, 10.161], [-4.673, -7.645, 10.146], [1.567, -7.649, 10.148], [-1.565, -7.638, 10.177], [3.129, -6.116, 10.344], [6.246, -6.137, 10.338], [-6.255, -6.138, 10.337], [0.004, -6.111, 10.362], [-3.114, -6.11, 10.378], [-4.693, -4.614, 10.52], [-1.554, -4.61, 10.579], [1.57, -4.6, 10.528], [-0.003, -10.29, 10.508], [4.694, -4.595, 10.514], [3.179, -6.255, 12.54], [6.229, -6.283, 12.514], [-6.282, -6.326, 12.509], [0.093, -6.32, 12.56], [-3.146, -6.216, 12.626], [-4.759, -4.781, 12.722], [-1.568, -4.777, 12.904], [1.635, -4.752, 12.733], [-0.032, -10.491, 12.729], [4.723, -4.735, 12.732], [-3.225, -3.212, 12.802], [0.023, -3.322, 12.906], [3.172, -3.216, 12.75], [1.507, -8.953, 12.752], [-1.539, -8.919, 12.794], [2.616, -10.51, 14.991], [-2.671, -15.403, 15.216], [-0.259, -14.0, 15.413], [2.279, -13.387, 15.162], [4.839, -12.858, 15.243], [-0.558, -17.13, 15.141], [1.994, -16.247, 14.991], [4.802, -15.598, 15.038], [7.606, -14.187, 15.218], [2.374, -19.015, 15.097], [-2.905, -12.549, 15.112], [-0.126, -11.181, 14.973], [1.076, -9.626, 17.554], [-4.18, -14.348, 17.597], [-1.612, -13.36, 17.625], [1.079, -12.414, 17.566], [3.649, -11.518, 17.578], [-1.586, -16.262, 17.592], [1.016, -15.322, 17.618], [3.605, -14.397, 17.578], [6.242, -13.483, 17.61], [1.0, -18.145, 17.586], [3.586, -17.206, 17.527], [6.247, -16.255, 17.531], [2.328, -10.592, 19.96], [-2.883, -15.31, 19.96], [-0.278, -14.366, 19.96], [2.328, -13.423, 19.96], [4.934, -12.479, 19.96], [-0.278, -17.197, 19.96], [2.328, -16.254, 19.96], [4.934, -15.31, 19.96], [7.54, -14.366, 19.96], [2.328, -19.084, 19.96], [-2.883, -12.479, 19.96], [-0.278, -11.536, 19.96], [1.025, -9.649, 22.29], [-4.186, -14.367, 22.29], [-1.58, -13.423, 22.29], [1.025, -12.479, 22.29], [3.631, -11.536, 22.29], [-1.58, -16.254, 22.29], [1.025, -15.31, 22.29], [3.631, -14.367, 22.29], [6.237, -13.423, 22.29], [1.025, -18.141, 22.29], [3.631, -17.197, 22.29], [6.237, -16.254, 22.29]]}, "run_times": ["search of a film's placings with PET-MAD (108 atoms): 52 s on 16 vCPUs (AMD EPYC).", "r²SCAN+rVV10 relaxation of a slab, 5 runs (48 to 108 atoms): 46 to 551 s each on 16 vCPUs (AMD EPYC, Intel Xeon)."]}